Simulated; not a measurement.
{"formula": "Hf2N2Se", "space_group": "P6_3/mmc", "property": "Seebeck coefficient against doping and temperature", "of": {"carriers": "electrons"}, "method": {"name": "Boltzmann equation at a constant relaxation time, on r²SCAN's bands with spin–orbit coupling", "program": "Our DFT code and BoltzTraP2 26.3.1", "known_error": "In our tests on 18 doped crystals with gaps under 1 eV in r²SCAN, it missed 76 measured coefficients by 24 μV/K in the median, and nine in ten by under 100. Our checks add no k-points between the lines that a note describes, so a value can occasionally be off by several times what they show, above all where many bands cross near an edge, as in a supercell."}, "notes": ["Each mass is that of one parabolic band with as many electrons and the same conductivity or Seebeck coefficient. Those are of the electrons alone, and count the undoped crystal's own among them.", "The values without an axis are for grains of all orientations side by side.", "While one sign of carrier conducts, the coefficient depends on how the relaxation time changes with energy, and not on its length. The second set of values has scattering in proportion to the density of states, which in doped crystals missed measurements by more, nearly always falling short, and sometimes had the wrong sign.", "The highest power factor is sought among the dopings of 10¹⁷ to 10²¹ per cm³ that give the coefficient the carriers' own sign, and leave the Fermi level within 0.5 eV of the gap.", "Doping only moves the Fermi level in the static crystal's bands, which is crude at 10²¹ per cm³. Phonon drag and polarons are left out, and whether the crystal can be so doped or so heated isn't calculated."], "caution": "Some of these results are doubtful; see the notes after them.", "structure": {"cell": {"a": 3.616, "c": 13.185}, "sites": [["Hf", "4f", "1/3", "2/3", 0.0981], ["N", "4f", "1/3", "2/3", 0.5659], ["Se", "2b", 0, 0, 0.25]], "relaxed_in": "r²SCAN", "starting_structure": "a calculated one from the Open Quantum Materials Database"}, "values": {"net_doping_per_cm3": [1e+18, 1e+19, 1e+20, 1e+21], "seebeck_coefficient_microvolt_per_K": {"300 K": [-455, -261, -98, -24], "600 K": [-544, -348, -163, -47], "900 K": [-540, -397, -207, -68]}, "seebeck_coefficient_with_scattering_by_density_of_states_microvolt_per_K": {"300 K": [-408, -216, -63, -5], "600 K": [-496, -300, -123, -17], "900 K": [-498, -352, -166, -30]}, "seebeck_coefficient_by_axis_microvolt_per_K": {"a": {"300 K": [-456, -263, -101, -22], "600 K": [-550, -353, -169, -44], "900 K": [-554, -404, -214, -67]}, "c": {"300 K": [-448, -253, -82, -55], "600 K": [-516, -319, -125, -78], "900 K": [-455, -355, -161, -89]}}, "conductivity_over_relaxation_time_1e18_per_ohm_m_s": {"300 K": [0.063, 0.62, 6.0, 46], "600 K": [0.059, 0.59, 5.7, 46], "900 K": [0.061, 0.56, 5.4, 46]}, "conductivity_over_relaxation_time_by_axis_1e18_per_ohm_m_s": {"a": {"300 K": [0.077, 0.77, 7.5, 65], "600 K": [0.075, 0.75, 7.3, 65], "900 K": [0.079, 0.73, 7.2, 64]}, "c": {"300 K": [0.034, 0.34, 3.0, 7.8], "600 K": [0.029, 0.28, 2.4, 8.8], "900 K": [0.026, 0.23, 2.0, 9.6]}}, "undoped_seebeck_coefficient_microvolt_per_K": {"600 K": -124, "900 K": -122}, "undoped_seebeck_coefficient_with_scattering_by_density_of_states_microvolt_per_K": {"600 K": -23, "900 K": -134}, "undoped_seebeck_coefficient_by_axis_microvolt_per_K": {"a": {"600 K": -249, "900 K": -181}, "c": {"600 K": 251, "900 K": 122}}, "undoped_conductivity_over_relaxation_time_1e18_per_ohm_m_s": {"600 K": 0.00063, "900 K": 0.023}, "undoped_conductivity_over_relaxation_time_by_axis_1e18_per_ohm_m_s": {"a": {"600 K": 0.00071, "900 K": 0.028}, "c": {"600 K": 0.00047, "900 K": 0.013}}, "undoped_carriers_of_each_sign_per_cm3": {"600 K": 6000000000000000.0, "900 K": 2.4e+17}, "fermi_level_above_the_conduction_band_bottom_eV": {"300 K": [-0.07, -0.01, 0.1, 0.46], "600 K": [-0.2, -0.08, 0.07, 0.45], "900 K": [-0.34, -0.17, 0.04, 0.44]}, "conductivity_mass_in_electron_masses": {"300 K": [0.45, 0.45, 0.47, 0.61], "600 K": [0.47, 0.48, 0.49, 0.61], "900 K": [0.5, 0.5, 0.52, 0.61]}, "seebeck_mass_in_electron_masses": {"300 K": [0.74, 0.74, 0.75, 0.8], "600 K": [0.74, 0.74, 0.74, 0.78], "900 K": [0.74, 0.74, 0.73, 0.78]}, "highest_power_factor_over_relaxation_time_1e10_W_per_m_K2_s": {"300 K": 6.0, "600 K": 15, "900 K": 25}, "doping_at_that_power_factor_per_cm3": {"300 K": 6e+19, "600 K": 1e+20, "900 K": 2e+20}, "seebeck_coefficient_at_that_power_factor_microvolt_per_K": {"300 K": -132, "600 K": -146, "900 K": -150}, "gap_of_these_bands_eV": 0.91}, "ground_state": {"method": "r²SCAN", "program": "our DFT code", "energy_above_hull_meV_per_atom": 0, "magnetic_order": "none"}, "notes_on_the_results": {"notes": ["The undoped crystal's own electrons and holes change the coefficient by 10 μV/K or more up to 10¹⁸ per cm³ at 900 K, and the second set's often at heavier doping and lower temperature too. Those values hang on the gap, and on giving electrons and holes the same relaxation time. r²SCAN usually makes a gap too narrow. HSE06 gives these bands a gap of 1.42 eV.", "The bands have a gap of 0.91 eV, against a gap of 0.95 eV without spin–orbit coupling.", "The sums count the calculated bands' states within 1.2 eV of the band edges, with BoltzTraP2's limit on the Fermi function's argument (fd._FD_XMAX) set to 60. For the second set, our script finds the mean squared velocity at each energy in bins of 0.005 meV, on up to eight randomly shifted k-meshes.", "BoltzTraP2 interpolated the bands from 170 k-points that symmetry leaves distinct, and misses further points near the edges by about 1 meV. The crystal's lattice planes lie up to 13.2 Å apart, so each k-point near a band edge was put on a line of 12 across the zone, at right angles to those planes. As a check, the sums were repeated with lines of half as many, and with a Fourier series that is smoother from one line to the next, each time with other random shifts. That changes the given tables of Seebeck coefficients and conductivities by 1% or less, with a coefficient's size taken as at least 86 μV/K and at most 500.", "The undoped values hang on the gap, and the coefficient above all on the assumption that electrons and holes have the same relaxation time. At 600 K they hold only for a perfect crystal, since a real one's defects can outnumber so few carriers. At 300 K so few carriers cross the gap that they aren't given.", "The remaining notes are on the crystal's structure and ground state.", "An estimate puts this formula's other structure higher. It rests on a stored DFT result in VASP's r²SCAN+rVV10, shifted by a fit to the scale of our DFT code's r²SCAN. Only the shift depends on a structure that a learned potential relaxed.", "At its size, the gap in r²SCAN is typically 20 to 40% too narrow, by our tests, and can be under half the real one."]}, "run_times": {"this_property": ["Our DFT code, r²SCAN+SOC single point with band energies, 3 runs (10 atoms, 98 k-points): from 11 s (bands at 28 k-points) to 19 s (bands at 77 k-points) on 16 vCPUs (AMD EPYC), summing to 41 s.", "Our DFT code, r²SCAN+SOC single point with band energies (10 atoms, 98 k-points, bands at 84 k-points): 68 s on 4 vCPUs (Intel Xeon).", "BoltzTraP2, band interpolation and Boltzmann transport, 3 runs (10 atoms, 9 bands): from 12 s (170 irreducible k-points) to 13 s (134 irreducible k-points) on 4 vCPUs (Intel Xeon), summing to 38 s.", "Together these used 18 vCPU-minutes."]}}